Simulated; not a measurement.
{"formula": "SrMgSbF", "space_group": "P4/nmm", "property": "point defect", "of": {"defect": "F on Sb's site"}, "method": {"name": "r²SCAN supercell at one k-point, searched from several starting structures in PBEsol, relaxed in VASP, given its energies by single points in our DFT code, corrected for its size, and set against HSE06's band edges", "program": "VASP 6.6.1 for the supercells' structures, with our DFT code for their energies, our DFT code for the band edges and the permittivity, and pydefect 0.10.1 for the correction", "known_error": "This sort of defect wasn't checked systematically, but donors' levels deeper than 0.1 eV were 0.4 eV from measured ones on average, and anion vacancies' 0.6 eV; formation energies were 0.5 eV off for Schottky and Frenkel pairs, nearly all in halides, and a like calculation of neutral oxygen vacancies was 0.8 eV off. All those tests but the oxygen vacancies' had VASP's energies for the supercells, and not our DFT code's. The cells weren't relaxed again in our DFT code, which would usually change the energies only slightly. A capture's relaxation and emission peak are more sensitive to that."}, "notes": ["Charges from +2 to −2 were calculated, in a supercell of 48 atoms whose images lie 10.0 Å apart. There, at one mean-value k-point, away from Γ, VASP relaxed 18 defect structures with PBEsol, and then, with r²SCAN, the best at each charge that the defect held. A relaxation stops, often at its first step in the second functional, once it is predicted to gain under 4 meV more in the first or 8 meV in the second, and that gain is counted. One that runs out of steps may have up to 50 meV left. The size correction (after Kumagai and Oba) uses a static permittivity of 14.8 to 15.7 by axis.", "F₂ is taken as no richer than at 1000 K and 1 bar, and all else is at 0 K.", "The remaining notes are on the crystal's structure and ground state.", "The gap in r²SCAN is typically 20 to 30% too narrow, by our tests.", "With spin–orbit coupling a gap in r²SCAN is usually too narrow, so it needn't be nearer the real one than the gap without."], "caution": "Some of these results are doubtful; see the notes after them.", "structure": {"origin_choice": 2, "cell": {"a": 4.467, "c": 9.442}, "sites": [["Sr", "2c", 0.25, 0.25, 0.3725], ["Mg", "2a", 0.75, 0.25, 0], ["Sb", "2c", 0.25, 0.25, 0.8121], ["F", "2b", 0.75, 0.25, 0.5]], "relaxed_in": "r²SCAN", "starting_structure": "a calculated one from the Alexandria database"}, "values": {"host_band_gap_eV": 1.69, "stable_charges": [2, 1, 0], "transition_levels": [{"charges": "+2/+1", "above_valence_band_eV": 0.73, "below_conduction_band_eV": 0.96}, {"charges": "+1/0", "above_valence_band_eV": 0.93, "below_conduction_band_eV": 0.76}], "formation_energy_with_fermi_level_at_valence_band_top_eV": {"+2": 0.09, "+1": 0.81, "0": 1.74, "-1": 3.57, "-2": 5.93}, "formation_energy_with_fermi_level_in_mid_gap_eV": 1.66, "growth_for_these_energies": {"favours_the_defect": "most", "chemical_potentials_from_elements_at_0_K_eV": {"F": -5.75, "Sb": -1.75}, "in_equilibrium_with": ["the phases into which the crystal would decompose, in its place", "elemental Mg", "solid SrF₂ from the Materials Project", "solid SrMg₂Sb₂ from the Materials Project"]}, "opposite_growth": {"chemical_potentials_from_elements_at_0_K_eV": {"F": -5.18, "Sb": -0.04}, "in_equilibrium_with": ["the phases into which the crystal would decompose, in its place", "solid SrF₂ from the Materials Project", "solid SrMg₂Sb₂ from the Materials Project", "solid MgF₂ from the Materials Project", "solid Sr₂Sb₃ from the Materials Project"], "adds_to_formation_energy_eV": 1.14}, "unpaired_electrons": {"+2": 0, "+1": 1, "0": 0}, "capture_of_a_carrier": {"charge_before": 0, "captures": "hole", "zero_phonon_line_eV": 0.93, "relaxation_energy_eV": 0.46, "mean_phonon_energy_meV": 27, "huang_rhys_factor": 16.6, "classical_barrier_to_nonradiative_capture_eV": 0.12, "emission_peak_if_radiative_eV": 0.47, "emission_width_at_300_K_eV": 0.38}}, "ground_state": {"method": "r²SCAN", "program": "our DFT code", "energy_above_hull_meV_per_atom": 24, "magnetic_order": "none"}, "notes_on_the_results": {"notes": ["Aligned by the mean electrostatic potential, HSE06's valence-band top lies 0.20 eV below r²SCAN's, and its conduction-band bottom 0.03 eV below r²SCAN's, whose gap is 1.52 eV with the supercell's settings. These values leave out spin–orbit coupling, which narrows the ground state's gap by 0.17 eV. Unless it is said below, a deep level stays put while those edges move, so its depth changes by that edge's shift.", "The formation energies and levels are from single points in our DFT code with r²SCAN, at the same k-point, on the structures that VASP relaxed: the perfect cell's and the defect's at charges of +2, +1, 0, −1 and −2. The elements' energies are our DFT code's too, as the chemical potentials are. The structures, the spins, the orbitals that decide which states count and the relaxation that follows a capture are VASP's. So are r²SCAN's own gap and band edges above.", "No negative state was found to be stable in the gap (though the crossing (0/−1) lies only 0.14 eV inside the conduction band).", "At a charge of +2, it has 4 Mg at 2.10 to 2.66 Å, where Sb had 4 Mg at 2.85 Å and 4 Sr at 3.61 Å (of which 4 Sr are now 4.42 to 4.70 Å away), and lies 1.4 Å off the site. At a charge of +1, with one unpaired electron and 77% of the atoms' spin on two Mg, five Sb and one F, it has 2 Mg at 1.99 Å and 1 Sr at 2.62 Å, where Sb had 4 Mg at 2.85 Å and 4 Sr at 3.61 Å (of which 3 Sr are now 4.14 to 5.19 Å away and 2 Mg are now 3.77 to 3.81 Å away), and lies 1.5 Å off the site. At a charge of 0, it has 2 Mg at 1.99 Å and 1 Sr at 2.47 Å, where Sb had 4 Mg at 2.85 Å and 4 Sr at 3.61 Å (of which 3 Sr are now 4.17 to 5.28 Å away and 2 Mg are now 3.85 to 3.88 Å away), and lies 1.7 Å off the site.", "These energies put the crystal 24 meV per atom above its competing phases of other formulas, which is within the functional's error, so it is taken as level with them, which narrows the chemical potentials' range or fixes them.", "At a charge of 0 the defect can capture a hole from the valence-band top, which frees 0.93 eV. The atoms then move, by 2.5 amu^½ Å in mass-weighted distance, and give 0.46 eV to phonons, so the emission peaks at 0.47 eV. Of that relaxation, 0.16 eV is the correction for the cell's size, mostly for the ions' polarisation beyond it. The motion and its forces are only those within the cell. By the forces that set off that motion, the phonons' mean energy is 27 meV, and so the Huang–Rhys factor is 17. That makes the band 0.26 eV wide at half its height in the cold, and 0.38 eV at 300 K. The two states' parabolas cross 0.12 eV up, which is the classical barrier to capture without light. Any error in HSE06's gap passes into these energies. Stiff modes rule the phonons' mean energy, so the Huang–Rhys factor is a lower bound. In our tests in GaN, this method's emission peaks were 0.15 to 0.9 eV too low.", "The charge +1 is stable by only 0.10 eV, which is within this method's error, so it may not be stable at all. Only the nearest neighbours are listed, so longer bonds may be left out."]}, "run_times": {"this_property": ["Our DFT code, HSE06 single point with band energies (8 atoms, 75 k-points, bands at 3 k-points): 37 s on 16 vCPUs (AMD EPYC).", "Our DFT code, r²SCAN single point with band energies (8 atoms, 147 k-points, bands at 4 k-points): 7 s on 4 vCPUs (AMD EPYC).", "Our DFT code, r²SCAN DFPT Γ-point phonons, permittivity and Born charges with their ground state (8 atoms, 72 k-points, 200-point k-mesh for the density and further k-points of its own for the field's response): 53 s on 16 vCPUs (AMD EPYC).", "pydefect, finite-size charge corrections, 20 runs: 2 to 3 s each on 4 vCPUs (AMD EPYC), summing to 46 s.", "Our DFT code, r²SCAN single point, 6 runs (48 atoms, 1 k-point): from 20 s (charged cell) to 54 s (spin-polarised, charged cell) on 4 vCPUs (Intel Xeon), summing to 3.6 min.", "Its runs, timed or not, include those on the perfect crystal, and any on an element, but not those behind its hull of competing phases."]}}